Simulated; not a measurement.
{"formula": "ThCoSb", "space_group": "F-43m", "property": "spin–orbit splittings at the band edges", "method": {"name": "r²SCAN with spin–orbit coupling", "program": "dft", "known_error": "In our tests on 11 semiconductors with no atom heavier than tellurium, r²SCAN's split-off energies were typically 5% under the measured ones (in Carrier and Wei, arXiv:cond-mat/0403409), while its gaps are usually too narrow, and its spin splittings have had only one test against measurement (Sakano et al., arXiv:1205.3005)."}, "notes": ["The bands, and so the gap, were made self-consistent with spin–orbit coupling, with no atom moved.", "Coordinates of k are in the reciprocal axes of the conventional cell.", "The remaining notes are on the crystal's structure and ground state.", "r²SCAN puts the magnetic metals Cr, Fe and Co too low in energy beside many of their compounds, so one that has been made can seem unstable, most of all where that element is among its competing phases."], "caution": "The crystal's structure or ground state is in some doubt; see the notes after the results.", "structure": {"cell": {"a": 6.5}, "sites": [["Th", "4a", 0, 0, 0], ["Co", "4c", 0.25, 0.25, 0.25], ["Sb", "4b", 0.5, 0.5, 0.5]], "relaxed_in": "r²SCAN", "starting_structure": "a calculated one from the Alexandria database"}, "values": {"r²SCAN_gap_without_the_coupling_eV": 0.77, "r²SCAN_gap_with_the_coupling_eV": 0.67, "valence_top_at": "W", "conduction_bottom_at": "near k = (0.5, 0, 0)", "valence_spin_splitting_meV": 320, "conduction_spin_splitting_meV": 0}, "ground_state": {"method": "r²SCAN", "program": "dft", "energy_above_hull_meV_per_atom": 46, "magnetic_order": "none"}, "notes_on_the_results": {"notes": ["Without the coupling, neither edge is a threefold level that lies clear of the other bands, so no split-off energy is given.", "Spins at the valence edge: the band's two branches lie 321 meV apart. The edge is a valley away from the k-points at which time reversal makes them meet, so it has no linear coefficient.", "Spins at the conduction edge: the band's two branches lie within 1 meV of each other. The edge is a valley away from the k-points at which time reversal makes them meet, so it has no linear coefficient.", "The remaining notes are on the crystal's structure and ground state.", "Without spin–orbit coupling, a narrow gap in r²SCAN of a compound of Sb, Te, Hg or Tl can be too wide as well as too narrow."]}, "run_times": {"this_property": ["r²SCAN+SOC single point with band energies (3 atoms, 6×6×6 k-mesh, with a search for the band edges over many further k-points): 8 s on 4 vCPUs (AMD EPYC)."]}}